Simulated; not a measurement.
{"formula": "Na2MnP2O7", "space_group": "P1", "property": "effective masses", "method": {"name": "r²SCAN+U without spin–orbit coupling or phonons, as the bare bands' conductivity masses, averaged over each edge's carriers at 300 K", "program": "The DFT code and BoltzTraP2 26.3.1"}, "notes": ["A carrier's mass is the harmonic mean over directions.", "The distance to the next band is the least at one k-point, among the states within 0.1 eV of the edge.", "A density-of-states mass is that of one band with both spins which would hold as many carriers.", "The moments are held in their order, which a real crystal may have lost at 300 K. Another order, even of nearly the same energy, can halve or double a heavy mass.", "Values are capped at 50 mₑ. A heavier mass is only rough, and the interpolation's noise can make it far too light.", "These masses can depend strongly on the U, and with the same U two codes differed by a quarter in one of our tests. Real carriers in such a crystal may hop as small polarons, which are left out.", "Coordinates of k are in the reciprocal axes of the conventional cell.", "The remaining notes are on the crystal's structure and ground state.", "In our tests on oxides of divalent Mn or Ni, the gap in r²SCAN with a U was mostly too narrow, by up to 1.8 eV.", "r²SCAN+U can choose the wrong magnetic order, or give one to a crystal that really has none."], "caution": "Some of these results are doubtful; see the notes after them.", "values": {"electron_mass_mₑ": 0.52, "electron_masses_by_direction_mₑ": {"at 13° from the normal to the ab plane": 0.51, "at 21° from the normal to the bc plane": 0.52, "at 15° from [110]": 0.53}, "electron_density_of_states_mass_mₑ": 0.44, "effective_density_of_conduction_states_at_300_K_per_cm3": 7.3e+18, "conduction_bottom_at": "Γ", "distance_to_the_next_conduction_band_of_its_spin_eV": 1.15, "distance_to_the_conduction_bottom_of_the_other_spin_eV": 0.01, "hole_mass_mₑ": "over 50", "hole_masses_by_direction_mₑ": {"at 7° from a": 46, "at 16° from [1−11]": "over 50", "at 14° from [011]": "over 50"}, "hole_density_of_states_mass_mₑ": 11, "effective_density_of_valence_states_at_300_K_per_cm3": 9.4e+20, "valence_top_at": "zone-boundary point k = (0, 0, 0.5)", "distance_to_the_next_valence_band_of_its_spin_eV": 0.21, "distance_to_the_valence_top_of_the_other_spin_eV": 0.18}, "structure": {"cell": {"a": 6.662, "b": 9.561, "c": 11.008, "alpha": 64.92, "beta": 86.01, "gamma": 73.06}, "sites": [["Na", "1a", 0, 0, 0], ["Na", "1a", -0.0437, 0.6092, 0.3264], ["Na", "1a", 0.2207, 0.3972, 0.6029], ["Na", "1a", 0.336, 0.6526, 0.833], ["Na", "1a", 0.4415, 0.987, 0.9078], ["Na", "1a", 0.5581, 0.6917, 0.482], ["Na", "1a", 0.6293, 0.3131, 0.4396], ["Na", "1a", 0.7457, 0.357, 0.0553], ["Mn", "1a", 0.242, 1.001, 0.2289], ["Mn", "1a", 0.3131, 0.3926, 0.1841], ["Mn", "1a", 0.8636, 0.6016, 0.7505], ["Mn", "1a", 0.9451, 0.996, 0.7039], ["P", "1a", 0.0168, 0.7961, 0.5051], ["P", "1a", 0.1692, 0.1989, 0.4287], ["P", "1a", 0.2983, 0.3055, 0.9202], ["P", "1a", 0.4659, 0.944, 0.6553], ["P", "1a", 0.5132, 0.6813, 0.1667], ["P", "1a", 0.6702, 0.3147, 0.7591], ["P", "1a", 0.7175, 0.0455, 0.2805], ["P", "1a", 0.8936, 0.6828, 0.0121], ["O", "1a", 0.0396, 0.7892, 0.6456], ["O", "1a", 0.031, 0.5759, 0.1403], ["O", "1a", 0.1531, 0.2019, 0.2895], ["O", "1a", 0.1616, 0.4286, 0.7945], ["O", "1a", 0.2063, 0.8123, 0.4226], ["O", "1a", 0.2158, 0.1644, 0.0062], ["O", "1a", 0.2346, 0.3465, 0.4142], ["O", "1a", 0.2874, 0.9444, 0.7507], ["O", "1a", 0.3201, 0.8257, 0.1395], ["O", "1a", 0.3639, 0.0425, 0.5043], ["O", "1a", 0.3645, 0.3859, -0.0032], ["O", "1a", 0.4829, 0.5636, 0.1159], ["O", "1a", 0.5104, 0.2219, 0.8634], ["O", "1a", 0.5639, 0.3996, 0.6193], ["O", "1a", 0.5688, 0.7747, 0.6653], ["O", "1a", 0.57, 0.9535, 0.2755], ["O", "1a", 0.6139, 0.0279, 0.675], ["O", "1a", 0.6113, 0.2164, 0.266], ["O", "1a", 0.6164, 0.6002, 0.3071], ["O", "1a", 0.6767, 0.7697, 0.0613], ["O", "1a", 0.6968, 0.4298, 0.8145], ["O", "1a", 0.826, 0.9551, 0.4318], ["O", "1a", 0.8422, 0.5877, 0.9444], ["O", "1a", 0.868, 0.1771, 0.7803], ["O", "1a", 0.895, 0.0427, 0.185], ["O", "1a", 0.9463, 0.6502, 0.5199], ["O", "1a", 0.9738, 0.8208, 0.9159], ["O", "1a", 0.979, 0.1798, 0.5096]], "relaxed_in": "r²SCAN+U (U = 1.7 eV on Mn)", "starting_structure": "a calculated one from the Materials Project"}, "ground_state": {"method": "r²SCAN+U", "program": "dft", "energy_above_hull_meV_per_atom": 2, "magnetic_order": "ferrimagnetic"}, "notes_on_the_results": {"notes": ["Holes, whose edge lies at the zone-boundary point k = (0, 0, 0.5): 45.9 mₑ at 7° from a, 110 at 16° from [1−11] and 1600 at 14° from [011], with a harmonic mean of 95. Their density-of-states mass, that of one band with both spins which would hold as many carriers as all their valleys do, is 11.2 mₑ. At the edge's own wavevector, the next band of its spin lies 0.34 eV lower. Among the states within 0.1 eV of the edge, that vertical distance falls to about 0.21 eV. The other spin's edge lies about 0.18 eV lower.", "The remaining notes are on the crystal's structure and ground state.", "The crystal's relaxation moved far from the starting structure.", "Its opposed Mn moments are equal, as in an antiferromagnet, and it counts as ferrimagnetic only because no symmetry relates their sites."], "on_the_method": {"known_error": "We have no test on magnets or on bands as narrow as its holes', whose masses depend strongly on the functional and the U, and whose real carriers often hop as small polarons."}}, "run_times": {"this_property": ["r²SCAN+U single point with band energies, 6 runs (48 atoms, 96 k-points, spin-polarised): from 2.0 min (bands at 58 k-points) to 23 min (bands at 320 k-points) on 16 vCPUs, summing to 58 min.", "BoltzTraP2, band interpolation and Boltzmann transport (48 atoms, 9 bands, 356 irreducible k-points): 6 s on 4 vCPUs (Intel Xeon).", "Together these used 15 vCPU-hours."]}}